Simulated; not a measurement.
{"formula": "EuI2F", "space_group": "P6_3/mmc", "property": "band gap", "method": {"name": "HSE06, without phonons or spin–orbit coupling", "program": "dft", "known_error": "In our tests HSE06 left no gap in two magnets that are measured to have one of about 1 eV or more."}, "notes": ["The calculation keeps the crystal's symmetry, so it could miss a gap that needs orbitals or charges to order, or atoms to pair.", "The remaining notes are on the crystal's structure and ground state.", "r²SCAN puts Eu's filled 4f levels too high, which narrows the gap of a compound of divalent Eu or closes it, and its volume can be 5% too small. It also binds trivalent Eu too weakly, by about 0.6 eV for each Eu atom beyond its usual error, in our test against measurement.", "Without a U, r²SCAN+rVV10 can turn an insulating oxide or halide with moments into a metal."], "caution": "The crystal's structure or ground state is in some doubt; see the notes after the results.", "structure": {"cell": {"a": 4.106, "c": 16.169}, "sites": [["Eu", "2b", 0, 0, 0.25], ["I", "4f", "1/3", "2/3", 0.6068], ["F", "2c", "1/3", "2/3", 0.25]], "relaxed_in": "r²SCAN+rVV10", "starting_structure": "a calculated one, made by putting other elements into a structure from the Materials Project or the Crystallography Open Database and relaxing it with the learned potential PET-OMat"}, "values": {"band_gap_eV": 0.0}, "ground_state": {"method": "r²SCAN+rVV10", "program": "dft", "energy_above_hull_meV_per_atom": 55, "band_gap_eV": 0.0, "band_gap_with_spin_orbit_eV": 0.0, "magnetic_order": "ferromagnetic"}, "notes_on_the_results": {"notes": ["It isn't counted as a half-metal in HSE06: the minority spin has a gap of 3.87 eV, but the Fermi level lies at or beyond its lower edge.", "The remaining notes are on the crystal's structure and ground state.", "Its Eu has a moment of about 6 μB, which marks it as trivalent, or nearly so. The real trivalent ion has no moment in its ground state, since its orbital moment, which is left out here, cancels its spin. r²SCAN+rVV10 also puts its one empty majority-spin 4f level at or just above the Fermi level, which closes any real gap or makes it far too narrow.", "A distortion to a lower symmetry strains the crystal by up to 0.3% and shifts atoms by up to 0.04 Å, which is averaged out in the structure that is given.", "r²SCAN+rVV10 can choose the wrong magnetic order in a metal."]}, "run_times": {"this_property": ["HSE06 single point with band energies, 2 runs (8 atoms, 60 k-points, bands at 7 k-points, spin-polarised): 95 s to 2.6 min each on 16 vCPUs (Intel Xeon).", "PBEsol+U single point, 2 runs (8 atoms, 12 k-points, spin-polarised): 18 to 69 s each on 4 vCPUs (Intel Xeon).", "PBEsol+U search for the lowest filling of the orbitals (8 atoms, 12 k-points, spin-polarised, light settings): 2.1 min on 4 vCPUs (Intel Xeon).", "PBEsol+U single point (8 atoms, 12 k-points, spin-polarised): 10 s on 4 vCPUs (Intel Xeon).", "Together these used 83 vCPU-minutes."]}}